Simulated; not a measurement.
{"formula": "Nb2Co3Ni3", "space_group": "Pmmm", "property": "magnetocrystalline anisotropy and orbital moments", "method": {"name": "r²SCAN with spin–orbit coupling, in the projected form, by second variation, summed by tetrahedra", "program": "dft", "known_error": "On 20 ferromagnetic metals in our tests, given their measured structures and orders, it had the measured easy direction for 16 and the anisotropy constant within a factor of two for 10, but another order can reverse its sign. r²SCAN has no unique form for spins that can tilt. On 60 random magnets with small cells, in the DFT code but with smearing, older PAW data and coarser k-meshes, the spin–orbit part in its multicollinear form, which we trust less, differed from the projected form's by a median of 21%, and had the other sign for 6. In the projected form, second variation came within 10% of self-consistent runs for 56 of the 58 of those that had both."}, "notes": ["The anisotropy is for 0 K, and includes the dipolar energy. We haven't tested the orbital moments against measurements.", "An element's sites are numbered as they come in the structure.", "The remaining notes are on the crystal's structure and ground state.", "r²SCAN puts the magnetic metals Cr, Fe and Co too low in energy beside many of their compounds, so one that has been made can seem unstable, most of all where that element is among its competing phases.", "r²SCAN can give a metal moments that are too large, or that the real one lacks, and can choose the wrong order."], "caution": "Some of these results are doubtful; see the notes after them.", "structure": {"cell": {"a": 3.626, "b": 3.694, "c": 7.096}, "sites": [["Nb", "2q", 0, 0, 0.2466], ["Co", "1b", 0.5, 0, 0], ["Co", "1d", 0.5, 0, 0.5], ["Co", "1e", 0, 0.5, 0], ["Ni", "1g", 0, 0.5, 0.5], ["Ni", "2t", 0.5, 0.5, 0.2496]], "relaxed_in": "r²SCAN", "starting_structure": "a calculated one from the Alexandria database"}, "values": {"anisotropy_constant_MJ_per_m3": 0.0007, "anisotropy_energy_meV_per_magnetic_atom": 0.0002, "hard_axis": "c", "direction_is_clear_of_the_k_point_error": false, "spin_magnetisation_T": 0.09, "orbital_moments_μB": {"spins along b": {"Nb": -0.003, "Co1": 0.022, "Co2": 0.008, "Co3": 0.028, "Ni1": 0.002, "Ni2": 0.002}, "spins along a": {"Nb": -0.003, "Co1": 0.024, "Co2": 0.009, "Co3": 0.025, "Ni1": 0.002, "Ni2": 0.003}}}, "ground_state": {"method": "r²SCAN", "program": "dft", "energy_above_hull_meV_per_atom": 52, "magnetic_order": "ferromagnetic"}, "notes_on_the_results": {"notes": ["Spin–orbit coupling is added to the collinear state by second variation. In r²SCAN the spin moments within atomic spheres are Nb −0.15, Co1 0.56, Co2 0.18, Co3 0.60, Ni1 −0.04, Ni2 0.04 μB.", "The easiest direction comes out as b. Spins along a cost 0.0002 meV per magnetic atom more, and along c, the hardest, 0.0520. The barrier between the first two is K = 0.0007 MJ/m³, to within about 0.0210 from the k-points and how they are summed. K is too near its error, so which direction is easier isn't settled.", "In meV per magnetic atom, the energy along a less that along b is made of −0.0023 from spin–orbit coupling in second variation with smearing, +0.0022 from removing the smearing and +0.0003 from the dipolar fields between the atoms (without a sample's shape). Half the change in each element's spin–orbit energy is Nb +0.0021, Co −0.0333, Ni +0.0287. That splits what two elements cause together equally between them, and would add up to the first part if second order were exact. The shares leave out what removing the smearing adds, so they are at best a rough guide to which element causes the anisotropy.", "Orbital moments are means over a site's atoms, projected on orthogonalised (Löwdin) atomic orbitals, in second variation, and positive where parallel to the atom's spin.", "The anisotropy field 2|K|/M would be 0.0179 T and the hardness 0.31, but no field, magnetic hardness or energy product is given as a value, since K's sign isn't settled.", "The elements' parts nearly cancel, so second variation may be far off a self-consistent result.", "The dipolar part is summed over the spin density of the run without spin–orbit coupling. It leaves out each atom's field on itself, taking an atom to be all the points that lie nearest to it.", "In its projected form, r²SCAN sees the spin density only along the direction that is being tested, so a tilt of the spins away from that direction has no exchange field.", "The finest k-mesh has 3,456 points. The directions' energies are summed on it by tetrahedra, which have no smearing but converge more slowly with the k-mesh. The density, the spin and orbital moments and the elements' shares have a Gaussian smearing of 0.1 eV. The PAW data and the cutoff, of 561 eV, are the defaults of the DFT code."]}, "run_times": {"this_property": ["r²SCAN single point (8 atoms, 432 k-points, spin-polarised): 49 s on 4 vCPUs (Intel Xeon).", "NumPy and SciPy, dipolar sum over the spin density: 3 s on 4 vCPUs (Intel Xeon).", "r²SCAN single point with force-theorem magnetic anisotropy, continued from the converged state (8 atoms, 432 k-points, 3,456-point k-mesh for the non-self-consistent bands, spin-polarised): 6.2 min on 4 vCPUs (Intel Xeon).", "Together these used 28 vCPU-minutes."]}}